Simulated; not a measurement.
{"material": "amorphous In₄₆Zn₃₆Sn₁₈ oxide", "family": "amorphous oxide semiconductors", "design": {"base": "In", "second": "Sn", "second_percent": 18, "third": "Zn", "third_percent": 36, "fourth": null, "fourth_percent": 0}, "nominal_atomic_percent": {"In": 19.09, "O": 58.51, "Sn": 7.47, "Zn": 14.94}, "method": "One cell of this glass, which learned potentials quenched from the melt and DFT then relaxed. One cell's values scatter about the glass's. Springs kept the hot anions from pairing. So fast a quench leaves more disorder than a real glass has, and the composition may really crystallise or unmix. VASP then calculated the cells in r²SCAN+rVV10 at one k-point, without spin. A cell counts as relaxed if no force is over 0.15 eV/Å. A learned potential proposes how the ions follow a strain or a field, and directions in which it slides are pinned. That can leave one cell's modulus a fifth too high. The moduli are Voigt's averages, an upper bound. Neighbours are counted within 1.32 times the cation's usual distance to its three nearest anions, and their means are over the cations. The mean bond length averages each kind of bond's median. The formation energy is from the elements' crystals and molecules, whose runs had their own cutoff and k-meshes, with no correction. The electrons' responses are plain r²SCAN's. ε∞ is from our DFT code, by perturbation theory on a 3×3×3 mesh, with the cells as VASP had relaxed them. The ions' part of κ is VASP's, with Born charges from a finite field at one k-point. The spectrum is VASP's, of independent electrons on a 3×3×3 mesh, with the empty bands raised by HSE06's shift. Tauc's line is fitted where α is 30,000 to 200,000 per cm, and no gap is given where it ends well below the cells' lowest transitions. The index is at 633 nm, from our DFT code's ε∞, with that spectrum's dispersion.", "check_against_measurements": {"summary": "Against measurements on dense films and bulk glasses of oxides and oxynitrides, this method's mean error, and its root-mean-square error in a change, were: density 1% low and 5% (45 cases); Young's modulus 18% low and 21% (29 cases); index 1% high and 3% (34 cases); dielectric constant κ 3% low and 37% (76 cases); Tauc gap 13% low and 23% (31 cases, and 1 with no value). Over amorphous materials of all sorts, they were 1% high and 2% for 50 bond lengths, and 1% high and 13% for 53 coordination numbers. No formation energy or thermal conductivity was compared. Those cases had ε∞ from VASP's finite field at one k-point, so the index and κ with our DFT code's ε∞ haven't been compared with measurements.", "properties": {"density": {"bar": "met", "least_change_taken_as_resolved": "12%"}, "Young's modulus": {"bar": "missed, with an error in a change of 21% (23% among films), against a bar of 11% and 64% for predicting no change", "least_change_taken_as_resolved": "26%"}, "refractive index": {"bar": "missed, with an error in a change of 4.1% among films, against a bar of 3.5% and 19% for predicting no change", "least_change_taken_as_resolved": "7%"}, "dielectric constant κ": {"bar": "missed, with an error in a change of 37% (45% among films), against a bar of 15% and 90% for predicting no change", "least_change_taken_as_resolved": "57%"}, "mean bond length": {"bar": "missed, with an error in a change of 2.7% among films, against a bar of 2% and 22% for predicting no change", "least_change_taken_as_resolved": "4%"}, "mean coordination number": {"bar": "missed, with an error in a change of 13% (15% among films), against a bar of 10% and 69% for predicting no change", "least_change_taken_as_resolved": "17%"}}}, "atoms_in_the_cell": {"In": 20, "O": 59, "Sn": 7, "Zn": 15}, "density_g_per_cm3": 6.519, "youngs_modulus_gpa": 96.006, "mean_coordination": 5.19, "mean_bond_length_angstrom": 2.102, "formation_energy_ev_per_atom": -1.721, "static_dielectric_constant": 15.507, "refractive_index": 2.186, "bulk_modulus_gpa": 110.62, "shear_modulus_gpa": 35.417, "electronic_dielectric_constant": 4.456, "hse06_gap_between_levels_at_gamma_ev": 2.043, "failures": [], "structure_from_the_learned_potential": {"cubic_cell_side_angstrom": 10.902, "positions_angstrom": {"In": [[9.815, 2.693, 10.874], [7.93, 4.49, 5.952], [3.318, 4.684, 3.742], [6.51, 5.07, 3.023], [5.813, 10.091, 1.881], [7.698, 7.531, 8.231], [8.362, 7.93, 2.32], [4.865, 5.254, 9.37], [9.968, 6.979, 5.667], [0.409, 10.582, 4.564], [9.979, 10.57, 1.648], [0.298, 5.408, 1.38], [0.935, 10.777, 9.501], [5.539, 10.731, 7.089], [4.99, 1.793, 3.691], [10.198, 5.527, 8.669], [3.684, 7.169, 1.625], [4.686, 3.259, 6.521], [1.772, 3.098, 9.485], [4.57, 3.318, 0.993]], "O": [[10.214, 9.88, 10.6], [0.046, 1.762, 9.324], [7.787, 9.732, 1.038], [7.931, 1.523, 10.448], [6.61, 3.703, 7.275], [6.756, 0.766, 3.044], [9.39, 9.688, 3.372], [2.722, 7.209, 7.394], [4.15, 10.823, 3.138], [3.285, 2.779, 2.613], [9.321, 1.669, 1.803], [5.189, 1.144, 0.538], [4.594, 10.034, 8.794], [6.275, 3.189, 2.072], [0.076, 7.238, 7.592], [10.813, 10.243, 7.584], [4.088, 5.014, 7.457], [3.448, 6.532, 4.833], [6.398, 8.6, 3.264], [0.943, 3.353, 0.531], [9.821, 3.433, 6.174], [0.547, 8.452, 5.121], [8.324, 1.371, 7.752], [5.621, 7.154, 8.436], [2.463, 0.367, 0.08], [6.32, 6.397, 5.693], [7.127, 6.409, 1.564], [10.271, 7.363, 1.649], [5.027, 8.797, 5.916], [2.58, 3.829, 5.575], [4.512, 8.922, 0.731], [4.492, 1.277, 5.84], [7.637, 9.681, 8.541], [1.177, 1.552, 5.322], [1.888, 9.012, 9.044], [2.394, 10.04, 5.9], [5.474, 1.633, 8.462], [8.437, 7.049, 4.251], [8.748, 6.79, 9.849], [4.587, 5.341, 2.112], [9.313, 4.426, 1.11], [0.613, 5.597, 5.192], [0.319, 3.489, 3.2], [9.561, 0.492, 5.385], [0.55, 6.272, 10.29], [6.469, 4.217, 10.17], [2.613, 1.346, 8.437], [5.199, 3.785, 4.529], [2.722, 8.588, 2.918], [7.087, 10.4, 5.75], [8.077, 4.16, 3.991], [3.743, 3.48, 10.042], [3.664, 6.664, 10.38], [1.989, 5.933, 2.469], [9.045, 3.733, 9.136], [8.549, 8.464, 6.469], [0.976, 4.351, 8.064], [0.966, 0.266, 2.541], [8.721, 5.925, 7.17]], "Sn": [[4.538, 6.855, 6.518], [7.206, 2.672, 8.913], [4.099, 0.802, 9.797], [1.31, 8.755, 7.092], [0.61, 3.481, 5.165], [6.979, 8.274, 5.103], [8.841, 10.466, 7.018]], "Zn": [[8.164, 0.186, 4.128], [4.6, 8.397, 9.758], [7.881, 5.398, 0.132], [10.228, 7.871, 10.692], [1.681, 7.224, 3.999], [1.437, 2.199, 2.151], [7.27, 1.718, 1.376], [2.7, 10.32, 1.826], [2.028, 7.097, 9.401], [2.571, 1.011, 6.494], [1.96, 5.462, 6.75], [9.308, 3.358, 2.849], [8.138, 10.438, 10.196], [9.991, 2.41, 7.749], [3.707, 9.423, 4.475]]}}, "structure_relaxed_by_dft": {"cubic_cell_side_angstrom": 10.877, "positions_angstrom": {"In": [[9.799, 2.682, 10.856], [7.891, 4.489, 5.95], [3.306, 4.669, 3.728], [6.5, 5.084, 3.047], [5.792, 10.074, 1.874], [7.681, 7.528, 8.223], [8.341, 7.912, 2.303], [4.865, 5.245, 9.344], [9.938, 6.96, 5.652], [0.414, 10.547, 4.549], [9.961, 10.533, 1.649], [0.303, 5.379, 1.39], [0.937, 10.75, 9.478], [5.521, 10.698, 7.069], [4.976, 1.792, 3.687], [10.166, 5.513, 8.654], [3.678, 7.158, 1.625], [4.661, 3.245, 6.518], [1.771, 3.092, 9.46], [4.594, 3.336, 0.986]], "O": [[10.198, 9.852, 10.576], [0.047, 1.753, 9.305], [7.766, 9.71, 1.041], [7.922, 1.516, 10.424], [6.572, 3.722, 7.286], [6.733, 0.77, 3.039], [9.363, 9.654, 3.375], [2.719, 7.193, 7.375], [4.136, 10.804, 3.135], [3.292, 2.777, 2.597], [9.31, 1.651, 1.806], [5.194, 1.13, 0.551], [4.579, 10.021, 8.777], [6.287, 3.2, 2.077], [0.076, 7.215, 7.58], [10.785, 10.206, 7.571], [4.063, 4.999, 7.446], [3.44, 6.516, 4.813], [6.356, 8.563, 3.246], [0.954, 3.346, 0.525], [9.793, 3.441, 6.16], [0.538, 8.432, 5.112], [8.307, 1.385, 7.721], [5.61, 7.13, 8.405], [2.452, 0.391, 0.079], [6.297, 6.365, 5.64], [7.108, 6.396, 1.559], [10.258, 7.339, 1.664], [5.019, 8.768, 5.912], [2.571, 3.813, 5.567], [4.488, 8.909, 0.73], [4.484, 1.27, 5.824], [7.609, 9.668, 8.513], [1.169, 1.543, 5.294], [1.896, 8.984, 9.038], [2.398, 10.012, 5.893], [5.467, 1.629, 8.441], [8.406, 7.019, 4.229], [8.727, 6.783, 9.836], [4.587, 5.337, 2.109], [9.294, 4.41, 1.113], [0.606, 5.589, 5.17], [0.328, 3.499, 3.175], [9.552, 0.504, 5.367], [0.545, 6.234, 10.274], [6.443, 4.192, 10.168], [2.61, 1.35, 8.409], [5.191, 3.781, 4.536], [2.705, 8.573, 2.907], [7.071, 10.381, 5.727], [8.055, 4.134, 3.997], [3.745, 3.455, 10.014], [3.658, 6.638, 10.36], [1.993, 5.92, 2.459], [9.024, 3.728, 9.123], [8.532, 8.45, 6.446], [0.963, 4.33, 8.035], [0.966, 0.262, 2.53], [8.688, 5.919, 7.166]], "Sn": [[4.528, 6.828, 6.494], [7.192, 2.666, 8.895], [4.097, 0.819, 9.78], [1.316, 8.731, 7.08], [0.601, 3.471, 5.143], [6.96, 8.259, 5.083], [8.82, 10.454, 6.992]], "Zn": [[8.151, 0.211, 4.109], [4.552, 8.38, 9.725], [7.863, 5.378, 0.133], [10.219, 7.851, 10.675], [1.658, 7.205, 3.983], [1.449, 2.185, 2.137], [7.258, 1.719, 1.374], [2.7, 10.3, 1.813], [2.019, 7.052, 9.373], [2.562, 1.012, 6.472], [1.952, 5.443, 6.734], [9.28, 3.338, 2.852], [8.113, 10.412, 10.172], [9.988, 2.416, 7.728], [3.699, 9.398, 4.458]]}}, "run_times": ["melt and quench on the learned potential PET-MAD-S 1.6, 2 runs (99 atoms): 2,624 to 4,159 s each on 16 vCPUs (AMD EPYC).", "r²SCAN response to a field in our DFT code, 4 runs (99 to 101 atoms): 28 to 35 s each on one H100."]}